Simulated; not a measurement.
{"formula": "BaS2O7", "space_group": "P-1", "property": "refractive index and optical absorption", "method": {"name": "r²SCAN by independent particles, moved to HSE06's gap, without excitons, local fields, phonons or spin–orbit coupling", "program": "dft", "known_error": "In our tests on 54 crystals with direct gaps over 1.2 eV, it missed the refractive index measured below the gap by 3% on average, while Abbe numbers were about a quarter too high, and absorption near the edge was often only half the measured."}, "notes": ["The onsets share the error of HSE06's gap. In our tests on 19 crystals other than halides to which it gave over 6 eV, HSE06 missed the measured gap, mostly an edge of absorption, by 0.65 eV on average, and was usually too narrow.", "The remaining notes are on the crystal's structure and ground state.", "The gap in r²SCAN is typically 20 to 30% too narrow, by our tests."], "caution": "The crystal's structure or ground state is in some doubt; see the notes after the results.", "structure": {"cell": {"a": 5.203, "b": 8.054, "c": 10.243, "alpha": 99.61, "beta": 103.27, "gamma": 109.13}, "sites": [["Ba", "1a", 0, 0, 0], ["Ba", "1h", 0.5, 0.5, 0.5], ["S", "2i", -0.0052, 0.6928, 0.2774], ["S", "2i", 0.1706, 0.6927, 0.78], ["O", "2i", 0.0023, 0.8016, 0.1785], ["O", "2i", 0.1915, 0.2948, 0.6405], ["O", "2i", -0.1071, 0.7045, 0.774], ["O", "2i", 0.1731, 0.5176, 0.8347], ["O", "2i", 0.268, 0.6965, 0.3518], ["O", "2i", 0.2124, 0.6653, 0.6444], ["O", "2i", 0.3996, 0.8409, 0.8898]], "relaxed_in": "r²SCAN", "starting_structure": "a guess, made by putting other elements into another crystal's structure, and relaxing or resizing it with learned potentials"}, "values": {"refractive_index_at_long_wavelengths": 1.5, "electronic_permittivity": 2.24, "refractive_index_at_589_nm": 1.51, "refractive_index_at_589_nm_by_polarisation": {"at 48° from b": 1.5, "at 37° from a": 1.51, "at 15° from c": 1.51}, "birefringence_at_long_wavelengths": 0.014, "birefringence_at_589_nm": 0.014, "abbe_number": 73, "onset_of_direct_absorption_at_1_per_μm_eV": 8.15, "onset_above_band_gap_eV": 1.12, "onset_of_direct_absorption_at_10_per_μm_eV": 8.59, "direct_absorption_at_589_nm_per_μm": 0, "efficiency_of_an_ideal_solar_cell_0.5_μm_thick_by_direct_absorption_percent": 0.0}, "ground_state": {"method": "r²SCAN", "program": "dft", "energy_above_hull_meV_per_atom": 14, "magnetic_order": "none"}, "notes_on_the_results": {"notes": ["Every transition is moved up by 1.08 eV, which makes the least direct gap 7.02 eV, as in HSE06. That is also its band gap.", "The transition across r²SCAN's least direct gap, at Γ, is forbidden or nearly so: its Kane energy 2|p|²/m is under 0.01 eV. The first transition at that point whose mean Kane energy is 1 eV or more lies 2.15 eV higher.", "Direct absorption that is under 1 per μm, but can still matter in a thick piece, begins at the least direct gap of 7.02 eV.", "Some polarisation reaches 1 per μm at 7.99 eV, and at 8.44 eV all of them do, a spread of 0.45 eV.", "Up to 14 eV, the mean ε₂, smoothed, has a peak of 3.0 at 11.1 eV.", "The remaining notes are on the crystal's structure and ground state.", "The crystal's relaxation moved far from the starting structure."]}, "run_times": {"this_property": ["HSE06 single point with band energies (20 atoms, 18 k-points, bands at 3 k-points): 2.0 min on 16 vCPUs (AMD EPYC).", "r²SCAN single point with independent-particle optics, 2 runs (20 atoms, 60 k-points): 8 s (1 k-point for the optics, 59 empty bands) and 5.1 min (90 empty bands) on 16 vCPUs (AMD EPYC).", "Together these used 1.9 vCPU-hours."]}}